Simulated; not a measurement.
{"formula": "BaPdPtIn2", "space_group": "P4/nmm", "property": "optical response and colour of a metal", "method": {"name": "r²SCAN", "program": "dft", "known_error": "In our tests on 21 metals, its reflectance near 633 nm missed the measured one by 4 percentage points in the median, but by 19 to 28 in copper, TiN and AuAl₂, and in an earlier test by 38 in VN."}, "notes": ["The spectrum is that of independent particles, without local fields or spin–orbit coupling. The free electrons' damping isn't calculated, but taken as 0.1 eV. The transitions between bands are smeared by 0.1 eV, and their lifetimes, which would smooth peaks and dips, are left out.", "A reflectance is a flat surface's at normal incidence, and the colour is that of its mirror reflection in daylight. They and ε are means over polarisations. The film is free-standing and has that mean ε, and the sunlight is AM1.5G. The sphere is far smaller than the wavelength, and a value for a range is a mean over photon energy.", "The lowest plasmon is taken as the first energy at which ε₁ rises through zero with an ε₂ under 2, or under 5 if that zero is sharp. The strongest peak of energy loss can lie far higher. Over 8 eV ε₁ often grazes zero, so the plasmon can be many eV wide, and another zero could have counted. Its energy hasn't been tested against measurement."], "values": {"unscreened_plasma_energy_of_free_electrons_eV": 4.38, "least_unscreened_plasma_energy_over_polarisations_eV": 2.89, "polarisation_of_plasmon_and_onset": "across c", "lowest_plasmon_eV": 10.23, "interband_onset_eV": null, "reflectance_percent": {"450 nm": 43, "550 nm": 62, "633 nm": 64, "650 nm": 64}, "permittivity_at_633_nm": {"ε1": -8.8, "ε2": 13}, "interband_ε2": {"0.5 eV": 60, "0.75 eV": 38, "1 eV": 33, "1.25 eV": 25, "1.5 eV": 21, "2 eV": 13, "3 eV": 7.6, "5 eV": 4.4}, "plasmonic_quality_−ε1/ε2_at_633_nm": 0.66, "colour_CIELAB": {"L*": 82, "a*": -2, "b*": 16, "C*": 17}, "sunlight_absorbed_by_an_opaque_piece_percent": 37, "daylight_through_a_10_nm_film_percent": 39, "width_of_hyperbolic_range_eV": 0.0, "absorption_of_a_small_sphere_in_water_um2_per_um3": {"400 to 700 nm": 29, "700 to 1350 nm": 5.6}, "mean_interband_ε2_from_800_to_2500_nm": 33}, "structure": {"origin_choice": 2, "cell": {"a": 4.813, "c": 10.614}, "sites": [["Ba", "2c", 0.25, 0.25, 0.2398], ["Pd", "2a", 0.75, 0.25, 0], ["Pt", "2c", 0.25, 0.25, 0.627], ["In", "2b", 0.75, 0.25, 0.5], ["In", "2c", 0.25, 0.25, 0.8828]], "relaxed_in": "r²SCAN", "starting_structure": "a calculated one from the Open Quantum Materials Database"}, "ground_state": {"method": "r²SCAN", "program": "dft", "energy_above_hull_meV_per_atom": 0, "magnetic_order": "none"}, "notes_on_the_results": {"notes": ["The free electrons' plasma energy is 4.38 eV (5.0 across c and 2.9 along c). The plasmon is given for light polarised across c, where the crystal conducts best. That polarisation's ε₁ first rises through zero at 5.43 eV, but with an ε₂ of 3.9 that is too damped to count as a plasmon. With such a loss a zero counts only if its width is under a fifth of its energy, and this one's width is more than that energy. The lowest zero that is sharp, or has little loss, is the plasmon at 10.23 eV.", "For light polarised across c, the ε₂ of the transitions between bands is already over 1 at 0.3 eV, the lowest energy that is looked at, so no onset is given. A clear window, in which it stays under 1 just above the plasmon, is looked for only where the plasmon lies under 5 eV.", "At 633 nm, depending on the polarisation, it reflects 61% across c and 69% along c, a contrast of 7 points by the unrounded values.", "The absorption of a small sphere of it in water has no strong, clear peak between 0.5 and 5 eV, but rises to 89 μm² per μm³ by 5 eV. The sphere's plasmon needs ε₁ near −3.5 and a small ε₂.", "From 3.31 eV to 4.17 eV, ε₁ is negative for one polarisation and positive for another, and that is the widest of several such stretches. But to count as hyperbolic it has to be larger in size than ε₂ in both, and no such range is 0.05 eV wide. Within that stretch it comes nearest at 3.68 eV, where ε is −1.4 + 5.7i across c and 0.84 + 6.5i along c."]}, "run_times": {"this_property": ["r²SCAN single point with independent-particle optics (10 atoms, 256 k-points, 128-point k-mesh for the optics, 175 bands, k·p interpolation between the k-points): 2.5 min on 4 vCPUs (AMD EPYC)."]}}